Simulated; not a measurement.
{"formula": "C17H12F4O", "space_group": "P-1", "property": "effective masses", "method": {"name": "r²SCAN+rVV10 without spin–orbit coupling or phonons, as the bare bands' conductivity masses, averaged over each edge's carriers at 300 K", "program": "The DFT code and BoltzTraP2 26.3.1", "known_error": "We have no test on crystals of molecules or on bands as narrow as its electrons', whose masses depend strongly on the functional, and whose real carriers often hop as small polarons."}, "notes": ["A carrier's mass is the harmonic mean over directions.", "The distance to the next band is the least at one k-point, among the states within 0.1 eV of the edge.", "A density-of-states mass gives the effective density of states at 300 K, and can lie under the conductivity mass where a band isn't parabolic.", "Values are capped at 50 mₑ. A heavier mass is only rough, and the interpolation's noise can make it far too light.", "Coordinates of k are in the reciprocal axes of the conventional cell.", "The remaining notes are on the crystal's structure and ground state.", "In a crystal of molecules, the gap in r²SCAN+rVV10 was typically 35 to 45% narrower than by G₀W₀ in our tests."], "structure": {"cell": {"a": 7.546, "b": 8.445, "c": 11.033, "alpha": 98.39, "beta": 109.24, "gamma": 91.38}, "sites": [["C", "2i", 0.0512, 0.2751, 0.0632], ["C", "2i", 0.0994, 0.1127, 0.6522], ["C", "2i", 0.1119, 0.3183, 0.9653], ["C", "2i", 0.1154, 0.3608, 0.1881], ["C", "2i", 0.1312, 0.265, 0.601], ["C", "2i", 0.1621, 0.134, 0.7985], ["C", "2i", 0.2404, 0.4523, -0.0012], ["C", "2i", 0.245, 0.495, 0.2227], ["C", "2i", 0.3035, 0.5385, 0.1232], ["C", "2i", 0.3102, 0.5839, 0.3489], ["C", "2i", 0.3597, 0.7149, 0.6795], ["C", "2i", 0.3637, 0.0324, 0.259], ["C", "2i", 0.3677, 0.6611, 0.4576], ["C", "2i", 0.4244, 0.8045, 0.8036], ["C", "2i", 0.4266, 0.1219, 0.3831], ["C", "2i", 0.4334, 0.7512, 0.5844], ["C", "2i", 0.4383, 0.0691, 0.1656], ["H", "2i", 0.0498, 0.9307, 0.3868], ["H", "2i", 0.0571, 0.362, 0.6346], ["H", "2i", 0.0794, 0.2457, 0.4948], ["H", "2i", 0.1507, 0.0204, 0.8326], ["H", "2i", 0.1767, 0.016, 0.6208], ["H", "2i", 0.2811, 0.304, 0.634], ["H", "2i", 0.2528, 0.6164, 0.655], ["H", "2i", 0.2564, 0.9342, 0.2347], ["H", "2i", 0.3068, 0.1874, 0.8428], ["H", "2i", 0.3687, 0.0954, 0.4563], ["H", "2i", 0.3672, 0.7753, 0.8764], ["H", "2i", 0.3884, -0.001, 0.0687], ["O", "2i", 0.0382, 0.2411, 0.8419], ["F", "2i", 0.0497, 0.3141, 0.2767], ["F", "2i", 0.0756, 0.8502, 0.9655], ["F", "2i", 0.2953, 0.5028, 0.9063], ["F", "2i", 0.4179, 0.6709, 0.1476]], "relaxed_in": "r²SCAN+rVV10", "starting_structure": "a measured one from the Crystallography Open Database"}, "values": {"electron_mass_mₑ": 13, "electron_masses_by_direction_mₑ": {"at 8° from the normal to the ab plane": 5.8, "at 15° from [1−10]": 19, "at 11° from [110]": "over 50"}, "electron_density_of_states_mass_mₑ": 9.2, "effective_density_of_conduction_states_at_300_K_per_cm3": 7.1e+20, "conduction_bottom_at": "zone-boundary point k = (0.5, 0.5, −0.5)", "distance_to_the_next_conduction_band_eV": 0.03, "hole_mass_mₑ": 2.3, "hole_masses_by_direction_mₑ": {"at 16° from the normal to the ab plane": 0.89, "at 20° from [1−10]": 6.7, "at 25° from [11−1]": 34}, "hole_density_of_states_mass_mₑ": 3.9, "effective_density_of_valence_states_at_300_K_per_cm3": 1.9e+20, "valence_top_at": "zone-boundary point k = (0.5, 0, 0)", "distance_to_the_next_valence_band_eV": 0.24}, "ground_state": {"method": "r²SCAN+rVV10", "program": "dft", "energy_above_hull_meV_per_atom": 318, "magnetic_order": "none"}, "notes_on_the_results": {"notes": ["Electrons, whose edge lies at the zone-boundary point k = (0.5, 0.5, −0.5): 5.77 mₑ at 8° from the normal to the ab plane, 18.8 at 15° from [1−10] and 78 at 11° from [110], with a harmonic mean of 12.5. Their density-of-states mass, with all bands and valleys, is 9.25 mₑ. At the edge's own wavevector, the next band lies 0.28 eV higher. Among the states within 0.1 eV of the edge, that vertical distance falls to about 0.03 eV.", "The remaining notes are on the crystal's structure and ground state.", "Its volume ends 6% smaller than in the measured structure from which it began. The calculation leaves out thermal and zero-point expansion."]}, "run_times": {"this_property": ["r²SCAN+rVV10 single point with band energies, 5 runs (68 atoms, 18 k-points): from 13 s (bands at 50 k-points) to 84 s (bands at 320 k-points) on 16 vCPUs, summing to 5.3 min.", "BoltzTraP2, band interpolation and Boltzmann transport (68 atoms, 4 bands, 572 irreducible k-points): 5 s on 4 vCPUs (AMD EPYC).", "Together these used 85 vCPU-minutes."]}}